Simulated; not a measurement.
{"formula": "La2Zn12Al5", "space_group": "R-3m", "property": "Bader charges", "method": {"name": "r²SCAN, with Bader's analysis of the density", "program": "our DFT code", "known_error": "In our tests on over 100 crystals, our DFT code's and VASP's mean charges of an element differed by 0.01 e in the median, and by about 0.3 e at most, in perchlorates, where our DFT code's match a calculation with all the electrons."}, "notes": ["Sites are numbered by element in the order of the structure's list, and are given only where an element's atoms differ by 0.05 e or more.", "A Bader charge is not an oxidation state: in a salt it's usually smaller, and in an alloy it also counts how the atoms share the space.", "Our own script averages the atoms' charges, and gives any maximum of the density on a bond between two like atoms of a non-metal or metalloid to those atoms.", "Electrons between the atoms, as in an electride, count as an atom's unless the density has a maximum there."], "values": {"mean_charges_e": {"La": 1.37, "Zn": -0.44, "Al": 0.5}, "charges_of_unlike_sites_e": {"Al1": 0.19, "Al2": 0.71}, "mean_basin_volumes_Å3": {"La": 22.4, "Zn": 17.2, "Al": 13.7}}, "structure": {"cell": {"a": 9.091, "c": 13.392}, "sites": [["La", "6c", 0, 0, 0.3355], ["Zn", "18f", 0.2912, 0, 0], ["Zn", "18h", 0.1625, 0.8375, 0.488], ["Al", "6c", 0, 0, 0.0988], ["Al", "9d", 0.5, 0, 0.5]], "relaxed_in": "r²SCAN", "starting_structure": "a calculated one from the Alexandria database"}, "ground_state": {"method": "r²SCAN", "program": "our DFT code", "energy_above_hull_meV_per_atom": 38, "magnetic_order": "none"}, "run_times": {"this_property": ["Our DFT code, r²SCAN single point with Bader charges (19 atoms, 7×7×7 k-mesh): 23 s on 16 vCPUs (AMD EPYC)."]}}